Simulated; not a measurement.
{"formula": "La3Co3Al", "space_group": "Cmcm", "property": "magnetic ground state among collinear orders", "method": {"name": "r²SCAN", "program": "dft", "known_error": "On metals of V to Ni other than oxides and halides in our tests, it told rightly whether a magnet has a net moment or is an antiferromagnet in 82 of 96, made strong magnets' net moments 14% too large on average, and gave moments to 13 of 22 that have no magnetic order. Its competing phases and elements may have used any of our builds. Put on one zero, their energies agreed within 0.13 meV per atom in nine of ten, but about one magnetic run in fifty ended in another state."}, "notes": ["The moments are spins alone, and a site's is that within a sphere whose radius is about 0.4 of its atom's shortest bond.", "A label such as La1 counts that element's sites, in the structure's order.", "r²SCAN puts the magnetic metals Cr, Fe and Co too low in energy beside many of their compounds, so one that has been made can seem unstable, most of all where that element is among its competing phases.", "Plain r²SCAN's moments in the antiferromagnetic metals that we tested were about right where the measured ones are large, but 1 to 2 μB too high where those are about 2 μB or less. Plain r²SCAN also gives moments, small or large, to many metals that have no magnetic order."], "caution": "Some of these results are doubtful; see the notes after them.", "structure": {"cell": {"a": 4.345, "b": 10.985, "c": 12.946}, "sites": [["La", "4c", 0, -0.0245, 0.25], ["La", "8f", 0, 0.2655, 0.1075], ["Co", "4c", 0, 0.643, 0.25], ["Co", "8f", 0, 0.4384, 0.5832], ["Al", "4a", 0, 0, 0]], "relaxed_in": "r²SCAN", "starting_structure": "a calculated one from the Alexandria database"}, "values": {"magnetic_order": "antiferromagnetic", "kind_of_order_is_decided_in_this_method": true, "net_moment_μB_per_formula_unit": 0.0, "site_moments_μB": {"La1": [0.08, -0.08], "La2": [0.18, -0.18], "Co1": [1.5, -1.5], "Co2": [1.51, -1.51]}, "list_of_orders": [{"order": "the ground state's order (spins opposed in none of the Co2–Co2 pairs at 2.58 Å, none of the Co1–Co1 pairs at 4.32 Å and half of the Co2–Co2 pairs at 5.03 Å)", "energy_meV_per_magnetic_atom": -22}, {"order": "spins opposed in none of the Co2–Co2 pairs at 2.58 Å, all of the Co1–Co1 pairs at 4.32 Å and 3/4 of the Co2–Co2 pairs at 5.03 Å", "energy_meV_per_magnetic_atom": -0.2}, {"order": "parallel spins", "energy_meV_per_magnetic_atom": 0}]}, "ground_state": {"method": "r²SCAN", "program": "dft", "energy_above_hull_meV_per_atom": 89}, "notes_on_the_results": {"notes": ["By their coarse meshes of k-points, the list's energies can be several meV off.", "The crystal's relaxation moved far from the starting structure.", "Spins are parallel out to 5.04 Å, and opposed in all of the Co2–Co2 pairs at 5.15 Å and in all of the Co1–Co2 pairs at 5.53 Å. The spins form alternating (100) layers, 2.2 Å apart.", "This is the lowest state found from 26 collinear starts. The list's distances and energies, per Co, are from rougher runs with fewer k-points, on the structure relaxed from parallel spins. With the two compared states relaxed and with the full k-points, this state lies 29 meV per Co below parallel spins. The list leaves out further states, from +28 up."]}}